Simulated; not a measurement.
{"formula": "EuPd3S4", "space_group": "Pm-3n", "property": "optical response and colour of a metal", "method": {"name": "r²SCAN", "program": "dft", "known_error": "In our tests on 21 metals, its reflectance near 633 nm missed the measured one by 4 percentage points in the median, but by 19 to 28 in copper, TiN and AuAl₂, and in an earlier test by 38 in VN."}, "notes": ["The spectrum is that of independent particles, without local fields or spin–orbit coupling. The free electrons' damping isn't calculated, but taken as 0.1 eV. The transitions between bands are smeared by 0.1 eV, and their lifetimes, which would smooth peaks and dips, are left out.", "A reflectance is a flat surface's at normal incidence, and the colour is that of its mirror reflection in daylight. They and ε are means over polarisations. The film is free-standing and has that mean ε, and the sunlight is AM1.5G. The sphere is far smaller than the wavelength, and a value for a range is a mean over photon energy.", "These are the figures of the magnetic order that is given, and can change much with that order. The plasma energy and colour can be far off if the moments are false. r²SCAN misplaces the f levels of Eu, so the transitions from or to them are unreliable.", "The lowest plasmon is taken as the first energy at which ε₁ rises through zero with an ε₂ under 2, or under 5 if that zero is sharp. The strongest peak of energy loss can lie far higher. Over 8 eV ε₁ often grazes zero, so the plasmon can be many eV wide, and another zero could have counted. Its energy hasn't been tested against measurement.", "The remaining notes are on the crystal's structure and ground state.", "r²SCAN puts Eu's filled 4f levels too high, which narrows the gap of a compound of divalent Eu or closes it, and its volume can be 5% too small.", "r²SCAN can choose the wrong magnetic order in a metal."], "structure": {"cell": {"a": 6.708}, "sites": [["Eu", "2a", 0, 0, 0], ["Pd", "6c", 0.25, 0, 0.5], ["S", "8e", 0.25, 0.25, 0.25]], "relaxed_in": "r²SCAN", "starting_structure": "a calculated one from the Materials Project"}, "values": {"unscreened_plasma_energy_of_free_electrons_eV": 2.11, "lowest_plasmon_eV": 19.14, "interband_onset_eV": null, "reflectance_percent": {"450 nm": 40, "550 nm": 41, "633 nm": 44, "650 nm": 44}, "permittivity_at_633_nm": {"ε1": 9.0, "ε2": 15}, "interband_ε2": {"0.5 eV": 7.7, "0.75 eV": 6.3, "1 eV": 7.0, "1.25 eV": 12, "1.5 eV": 9.4, "2 eV": 15, "3 eV": 9.8, "5 eV": 5.3}, "colour_CIELAB": {"L*": 71, "a*": 2, "b*": 2, "C*": 3}, "sunlight_absorbed_by_an_opaque_piece_percent": 60, "daylight_through_a_10_nm_film_percent": 32, "absorption_of_a_small_sphere_in_water_um2_per_um3": {"400 to 700 nm": 15, "700 to 1350 nm": 4.1}, "mean_interband_ε2_from_800_to_2500_nm": 8.8}, "ground_state": {"method": "r²SCAN", "program": "dft", "energy_above_hull_meV_per_atom": 0, "magnetic_order": "ferromagnetic"}, "notes_on_the_results": {"notes": ["The mean ε₁ first rises through zero at 0.44 eV, but with an ε₂ of 9.6 that is too damped to count as a plasmon. The lowest zero that is sharp, or has little loss, is the plasmon at 19.14 eV.", "Up to 8 eV, the mean ε₂ of the transitions between bands has local peaks of 9.6 at 0.6 eV, 15 at 2.0 eV and 6.9 at 4.4 eV. It is already over 1 at 0.3 eV, the lowest energy that is looked at, so no onset is given. A clear window, in which it stays under 1 just above the plasmon, is looked for only where the plasmon lies under 5 eV.", "Between 0.5 and 5 eV, a small sphere of it in water absorbs with its most prominent peak at 3.88 eV, where its cross-section for each volume is 38 μm² per μm³ and ε is 1.9 + 5.9i. By 5 eV that cross-section has risen further, to 48. The sphere's plasmon needs ε₁ near −3.5 and a small ε₂."]}, "run_times": {"this_property": ["r²SCAN single point with independent-particle optics (16 atoms, 432 k-points, 142 empty bands, spin-polarised): 28 min on 16 vCPUs (AMD EPYC)."]}}